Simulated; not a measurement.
{"formula": "Tl2BaO2", "space_group": "R-3m", "property": "relaxed structure and formation energy", "method": {"name": "r²SCAN+rVV10", "program": "our DFT code", "known_error": "On layered crystals in our tests, it missed measured formation enthalpies by 0.08 eV per atom and volumes by 1.9% on average. Its competing phases and elements may have used any of our builds. Put on one zero, their energies agreed within 0.13 meV per atom in nine of ten, but about one magnetic run in fifty ended in another state."}, "notes": ["A learned potential took the relaxation's first steps, and DFT finished it. No distortion of lower symmetry was looked for, except any that an order of spins or orbitals brings, so the crystal may be unstable against one.", "The values with spin–orbit coupling rest on a further run, with no atom moved. All the others leave it out. In our tests on six compounds, our DFT code and VASP differed by 0.01 eV per atom on average in the coupling's effect on the formation energy.", "The hull is built from a list of measured and predicted phases of these elements, in the same method. Most of those were relaxed by a learned potential and then loosely by DFT, which in a few left the potential's cell as it was.", "Without spin–orbit coupling, which lowers free atoms of Tl, Pb, Bi and Po, the cohesive energy is too high.", "The formation energy is relative to hcp Tl, bcc Ba and O₂ molecules.", "Our list of phases has no other structure of this formula, so none was compared.", "The gap in r²SCAN+rVV10 is typically 20 to 30% too narrow, by our tests."], "values": {"formation_energy_eV_per_atom": -1.549, "energy_above_hull_meV_per_atom": 28, "cohesive_energy_eV_per_atom": 4.08, "band_gap_eV": 1.92, "gap_is_direct": false, "least_direct_gap_eV": 2.05, "density_g_per_cm3": 8.63, "volume_Å3_per_atom": 22.24, "magnetic_order": "none", "formation_energy_with_spin_orbit_eV_per_atom": -1.502, "band_gap_with_spin_orbit_eV": 1.82, "least_direct_gap_with_spin_orbit_eV": 1.97, "dimensions_of_bonding": 2, "is_polar": false, "nearest_neighbours_Å": {"Tl–O": 2.61, "Ba–O": 2.67}, "neighbours": {"Tl": "3 O at 2.61 Å [TlO₃ trigonal pyramid]", "Ba": "6 O at 2.67 Å [BaO₆ octahedron]", "O": "3 Tl at 2.61 Å and 3 Ba at 2.67 Å"}, "shortest_distances_of_other_pairs_Å": {"Tl–Ba": 3.73, "Tl–Tl": 3.75, "Ba–Ba": 3.75}, "lowest_mixture_of_other_formulas": [{"formula": "Tl2Ba2O3", "space_group": "I2_13", "share_of_atoms": 0.7, "formation_energy_eV_per_atom": -1.962, "structure_is_from": "our own calculations"}, {"formula": "Tl2O", "space_group": "R-3m", "share_of_atoms": 0.3, "formation_energy_eV_per_atom": -0.68, "structure_is_from": "the Materials Project"}], "energy_above_that_mixture_meV_per_atom": 28}, "structure": {"cell": {"a": 3.747, "c": 27.433}, "sites": [["Tl", "6c", 0, 0, 0.2227], ["Ba", "3a", 0, 0, 0], ["O", "6c", 0, 0, 0.3905]], "relaxed_in": "r²SCAN+rVV10", "before_relaxation": {"source": "a calculated one from the Alexandria database", "space_group": "R-3m", "cell": {"a": 3.851, "c": 28.069}, "sites": [["Tl", "6c", 0, 0, 0.2244], ["Ba", "3a", 0, 0, 0], ["O", "6c", 0, 0, 0.3894]]}}, "notes_on_the_results": {"notes": ["Through its 3 O, Tl shares edges with 3 Ba, and corners with 6 Tl (Tl–O–Tl 92°) and 3 Ba. Through its 6 O, Ba shares edges with 6 Tl and 6 Ba, and corners with 6 Tl.", "The strongest bonds, judged by their lengths, form layers, and the shortest contact between those is Tl–Tl at 3.76 Å.", "The relaxed crystal is itself among the listed phases, one from Alexandria.", "No moments survive from a start with parallel spins.", "The band gap is indirect, from a point near k = (0, 0.28, 1.03) to Γ. The least direct gap lies at Γ. Here k is in the reciprocal axes of the conventional cell."]}, "run_times": {"relaxation_and_ground_state": ["The learned potential PET-MAD, first guess at the structure, which DFT may not use (5 atoms): 12 s on 4 vCPUs (AMD EPYC).", "Our DFT code, r²SCAN+rVV10 single point, 2 runs (5 atoms): 6 s (64 k-points) and 13 s (100 k-points, spin-polarised) on 4 vCPUs.", "Our DFT code, r²SCAN+rVV10 relaxation, 2 runs (5 atoms): 6 s (432 k-points, 5 steps) and 10 s (100 k-points, 7 steps) on 4 vCPUs.", "Our DFT code, r²SCAN+rVV10 single point with band energies (5 atoms, 100 k-points, bands at 81 k-points): 5 s on 16 vCPUs (Intel Xeon).", "Our DFT code, r²SCAN+rVV10 single point with band energies, 3 runs (5 atoms, 100 k-points): from 3 s (bands at 12 k-points) to 9 s (bands at 38 k-points) on 4 vCPUs, summing to 16 s.", "Our DFT code, r²SCAN+rVV10+SOC single point with band energies (5 atoms, 64 k-points, bands at 9 k-points): 3 s on 16 vCPUs (Intel Xeon).", "Together these used 6.3 vCPU-minutes."]}}